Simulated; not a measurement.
{"formula": "SmTaO4", "space_group": "C2/c", "property": "band gap under pressure", "method": {"name": "r²SCAN, from cells of slightly less and more volume with the shape and atoms relaxed, at 0 K", "program": "our DFT code", "known_error": "In our tests of r²SCAN on nine mostly stiff crystals without moments, the gap's dE/d ln V was on average 1.0 eV from the measured one and its dE/dP 7 meV per GPa, though a soft crystal's error per GPa can be many times that; none of those tests used our PAW files with 4f in the core."}, "notes": ["With 4f held in the core, the band edges are those of the other electrons, and the real crystal may have a 4f level between them.", "The slopes leave out spin–orbit coupling, which can change them.", "The remaining notes are on the crystal's structure and ground state.", "Sm is calculated as trivalent, with its 4f electrons held in the core, so their moment and levels are left out. Its PAW file is pslibrary's, regenerated with an added f projector that was set by agreement with VASP.", "Sm's empty 4f level may really lie below the conduction band, and narrow the gap.", "The gap in r²SCAN is usually too narrow, unless a real 4f level lies inside it.", "The ground state's values with spin–orbit coupling are our DFT code's without it, plus the changes that VASP finds in r²SCAN, since our DFT code can't add it with our PAW files that hold 4f electrons in the core."], "caution": "Some of these results are doubtful; see the notes after them.", "values": {"gap_slope_with_pressure_meV_per_GPa": -0.8, "gap_slope_with_log_volume_eV": 0.13, "least_direct_gap_slope_with_log_volume_eV": 0.65, "hydrostatic_bulk_modulus_GPa": 154}, "structure": {"cell": {"a": 7.098, "b": 11.162, "c": 5.106, "beta": 130.27}, "sites": [["Sm", "4e", 0, 0.1315, 0.25], ["Ta", "4e", 0, 0.6004, 0.25], ["O", "8f", 0.1527, 0.2924, 0.6601], ["O", "8f", 0.2384, 0.4685, 0.2042]], "relaxed_in": "r²SCAN", "starting_structure": "a calculated one from the Materials Project"}, "ground_state": {"method": "r²SCAN", "program": "our DFT code", "energy_above_hull_meV_per_atom": 0, "band_gap_eV": 4.63, "band_gap_with_spin_orbit_eV": 4.6, "magnetic_order_without_4f_moments": "none"}, "notes_on_the_results": {"notes": ["With 2% less and more volume (steps of 0.02 in ln V), and the shape and atoms relaxed, the pressure changes by +3.26 and −2.92 GPa, which is a bulk modulus of 154 GPa. Each 1% of volume changes a by 0.33%, b by 0.47% and c by 0.26%, and the angles too.", "The r²SCAN gap changes by 0 meV when squeezed and by +5 meV when stretched, so dE/d ln V is 0.13 eV and dE/dP is −0.8 meV per GPa. The two sides differ, so that slope is rough.", "The least direct gap changes by −13 meV when squeezed and by +13 meV when stretched, so its dE/d ln V is 0.65 eV and its dE/dP is −4.2 meV per GPa.", "A slope of under 1 eV in the volume is within the method's error, so even its sign is unsure."]}, "run_times": {"this_property": ["Our DFT code, r²SCAN relaxation in a fixed cell, 9 runs (12 atoms, 256 k-points): from 12 s (2 steps) to 21 s (6 steps) on 16 vCPUs (AMD EPYC), summing to 2.3 min.", "Our DFT code, r²SCAN single point with band energies, 3 runs (12 atoms, 60 k-points, bands at 45 k-points): 12 s each on 4 vCPUs (AMD EPYC), summing to 36 s.", "Together these used 39 vCPU-minutes."]}}